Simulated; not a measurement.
{"formula": "MoI3", "space_group": "P6_3/mcm", "property": "phonon spectrum", "method": {"name": "harmonic phonons by finite displacements in r²SCAN+U+rVV10", "program": "The DFT code for the forces and phonopy 4.13 for the interpolation, with our own scripts for the force constants and sums", "known_error": "In our tests of r²SCAN on magnetic insulators, mostly with a U, the highest optical frequency at Γ, without any longitudinal shift, was typically 1% from the measured one and at worst 35% (17 crystals), and the entropy, which lacks the spins' part, up to 22% too low (4)."}, "notes": ["The force constants are from frozen waves at 4 distinct wavevectors, on a superlattice that is at least 13 Å across.", "The LO–TO splitting is from Born charges and ε∞ found by perturbation theory with PBEsol+U, on the crystal as relaxed in PBEsol+U, with a U of 4.38 eV on Mo, so the longitudinal modes and the highest frequency are less sure than the rest.", "The sums over the modes are given whether or not the crystal survives to each temperature, and leave out anharmonicity, thermal expansion and the spins' part.", "An instability between the calculated wavevectors could be missed, as could a weak one to a uniform strain.", "The Debye temperature is that of a Debye spectrum with the same mean frequency, and can lie far from the usual one, which rests on the sound waves.", "The dispersion's lines are in the reciprocal axes of the conventional cell, and run from Γ up to the wave that doubles the primitive cell. A point with * is interpolated, which is least sure for the lowest branches, and can make a real mode imaginary. At ζ = 0 the longitudinal modes have their shift for that direction.", "The values leave out spin–orbit coupling.", "The remaining notes are on the crystal's structure and ground state.", "r²SCAN+U+rVV10 can choose the wrong magnetic order, or give one to a crystal that really has none."], "caution": "The crystal's structure or ground state is in some doubt; see the notes after the results.", "structure": {"cell": {"a": 7.135, "c": 6.811}, "sites": [["Mo", "2b", 0, 0, 0], ["I", "6g", 0.3168, 0, 0.25]], "relaxed_in": "r²SCAN+U+rVV10 (U = 2.7 eV on Mo)", "starting_structure": "a calculated one from the Open Quantum Materials Database"}, "values": {"has_imaginary_modes": false, "highest_frequency_cm-1": 212, "optical_frequencies_at_gamma_cm-1": [40, 60, 60, 63, 71, 71, 79, 79, 87, 97, 97, 118, 128, 128, 142, 165, 165, 178, 203, 203, 209], "frequencies_at_zone_boundary_cm-1": {"M": [12, 26, 28, 37, 57, 65, 67, 72, 72, 74, 77, 88, 95, 96, 116, 127, 127, 141, 165, 166, 178, 204, 208, 212], "A": [29, 29, 29, 29, 53, 53, 63, 63, 80, 80, 80, 80, 111, 111, 111, 111, 130, 130, 189, 189, 189, 189, 205, 205], "L": [37, 37, 41, 41, 46, 46, 61, 61, 75, 75, 80, 80, 112, 112, 113, 113, 130, 130, 191, 191, 191, 191, 197, 197]}, "dispersion_cm-1": {"(ζ, 0, 0)": {"ζ = 0": [0, 0, 0, 40, 60, 60, 63, 71, 71, 79, 79, 87, 97, 97, 118, 128, 128, 142, 165, 165, 178, 203, 208, 209], "ζ = 1/8*": [5, 9, 14, 39, 59, 61, 64, 71, 71, 78, 79, 87, 97, 97, 117, 128, 128, 142, 165, 165, 178, 204, 208, 209], "ζ = 1/4*": [8, 16, 26, 36, 58, 62, 65, 71, 72, 76, 78, 87, 96, 97, 117, 128, 128, 141, 165, 165, 178, 205, 207, 210], "ζ = 3/8*": [11, 22, 32, 34, 57, 64, 66, 72, 73, 74, 78, 88, 96, 96, 116, 127, 127, 141, 165, 166, 178, 205, 207, 211], "ζ = 1/2": [12, 26, 28, 37, 57, 65, 67, 72, 72, 74, 77, 88, 95, 96, 116, 127, 127, 141, 165, 166, 178, 204, 208, 212]}, "(ζ, ζ, 0)": {"ζ = 0": [0, 0, 0, 40, 60, 60, 63, 71, 71, 79, 79, 87, 97, 97, 118, 128, 128, 142, 165, 165, 178, 203, 208, 209], "ζ = 1/6*": [9, 19, 29, 34, 58, 63, 65, 72, 73, 75, 78, 87, 96, 97, 117, 128, 128, 141, 165, 165, 178, 206, 206, 210], "ζ = 1/4*": [12, 26, 31, 35, 57, 65, 66, 72, 73, 74, 77, 87, 96, 96, 116, 127, 127, 141, 165, 165, 178, 205, 208, 211], "ζ = 1/3*": [13, 27, 33, 33, 56, 66, 66, 73, 73, 75, 75, 87, 96, 96, 116, 127, 127, 140, 165, 165, 178, 205, 210, 210], "ζ = 1/2": [12, 26, 28, 37, 57, 65, 67, 72, 72, 74, 77, 88, 95, 96, 116, 127, 127, 141, 165, 166, 178, 204, 208, 212]}, "(0, 0, ζ)": {"ζ = 0": [0, 0, 0, 40, 60, 60, 63, 71, 71, 79, 79, 87, 97, 97, 118, 128, 128, 142, 165, 165, 196, 203, 203, 209], "ζ = 1/8*": [5, 5, 18, 41, 56, 56, 63, 73, 73, 79, 79, 86, 98, 98, 119, 126, 126, 141, 168, 168, 197, 202, 202, 209], "ζ = 1/4*": [11, 11, 35, 44, 48, 48, 61, 77, 77, 80, 80, 81, 102, 102, 121, 122, 122, 139, 174, 174, 199, 200, 200, 208], "ζ = 3/8*": [19, 19, 39, 39, 49, 50, 58, 74, 79, 79, 81, 81, 106, 106, 117, 117, 126, 135, 182, 182, 195, 195, 202, 207], "ζ = 1/2": [29, 29, 29, 29, 53, 53, 63, 63, 80, 80, 80, 80, 111, 111, 111, 111, 130, 130, 189, 189, 189, 189, 205, 205]}}, "density_of_states": {"bin_width_cm-1": 20, "percent_of_modes": [2, 12, 13, 19, 8, 10, 10, 1, 7, 9, 10]}, "mean_frequency_cm-1": 105, "mean_frequency_by_element_cm-1": {"Mo": 159, "I": 88}, "debye_temperature_of_the_mean_frequency_K": 202, "widest_gap_cm-1": 23, "branch_groups": [{"branches": 12, "range_cm-1": [0, 88], "kinetic_energy_percent": {"I": 89, "Mo": 11}}, {"branches": 6, "range_cm-1": [95, 142], "kinetic_energy_percent": {"I": 97}}, {"branches": 6, "range_cm-1": [165, 212], "kinetic_energy_percent": {"Mo": 75, "I": 25}}], "zero_point_energy_meV_per_atom": 19.6, "vibrational_free_energy_meV_per_atom": {"50 K": 18, "100 K": 9, "200 K": -22, "298 K": -65, "600 K": -242, "1000 K": -535}, "vibrational_entropy_J_per_K_mol_atoms": {"50 K": 10.2, "100 K": 21.9, "200 K": 37.2, "298 K": 46.8, "600 K": 64.0, "1000 K": 76.6}, "isochoric_heat_capacity_J_per_K_mol_atoms": {"50 K": 13.3, "100 K": 20.1, "200 K": 23.5, "298 K": 24.3, "600 K": 24.8, "1000 K": 24.9}, "isochoric_specific_heat_at_298_K_J_per_g_K": 0.204, "mean_on_site_force_constant_N_per_m": {"Mo": 162, "I": 73}, "rms_displacement_along_one_axis_at_298_K_Å": {"Mo": 0.135, "I": 0.157}, "rms_displacement_along_one_axis_at_0_K_Å": {"Mo": 0.041, "I": 0.046}, "rms_displacement_by_axis_at_298_K_Å": {"Mo": {"c": 0.139, "perpendicular to c": 0.134}, "I": {"c": 0.158, "perpendicular to c": 0.157}}}, "measured": ["Measured on MoI3 (phase not stated): standard entropy 209 J/(mol K) (298 K).", "Measured on MoI3 (phase not stated): standard entropy 209 J/(mol K), or 52.2 J/(K·mol of atoms) (298 K)."], "ground_state": {"method": "r²SCAN+U+rVV10", "program": "dft", "energy_above_hull_meV_per_atom": 26, "magnetic_order": "antiferromagnetic"}, "notes_on_the_results": {"notes": ["The optical frequencies at Γ are without the shift of the longitudinal modes, which takes none above the highest.", "The zone's boundary is listed only where a wave doubles the cell. The softest mode there has 80% of its kinetic energy on I and 20% on Mo, and moves the atoms mostly along c.", "The forces are those of its calculated antiferromagnetic order at 0 K.", "The remaining notes are on the crystal's structure and ground state.", "The crystal's relaxation began in space group Pmmn with 16 atoms in the primitive cell, and ended within 0.03 Å of the higher symmetry of space group P6_3/mcm.", "The crystal lies 26 meV per atom above another structure of this formula, one built by analogy with a form of CrI₃, in space group P3_112.", "A U works against bonds between atoms of Mo or W, and favours moments in their place. In this crystal, atoms of Mo or W have moments, and their polyhedra share edges or faces. Not all such neighbours really bond. But if these do, their moments, their couplings and the gap may be false, and a form with shorter bonds may be more stable.", "The gap in r²SCAN+U+rVV10 may be too narrow, but a U on Mo or W can also open a gap in a crystal that is really a metal."]}, "run_times": {"this_property": ["r²SCAN+U+rVV10 single point, 16 runs (spin-polarised): from 15 s (8 atoms, 6×6×6 k-mesh) to 2.4 min (16 atoms, 108 k-points) on 16 vCPUs, summing to 22 min.", "PBEsol+U single point, 2 runs (spin-polarised): 19 s (8 atoms, 128 k-points) and 24 s (16 atoms, 18 k-points) on 4 vCPUs (AMD EPYC).", "PBEsol+U relaxation, 2 runs (16 atoms, spin-polarised): 22 s (18 k-points, 7 steps) and 27 s (64 k-points, 2 steps) on 16 vCPUs (AMD EPYC).", "PBEsol+U single point with band energies, 3 runs (8 atoms, 128 k-points, spin-polarised): from 15 s (bands at 61 k-points) to 25 s (bands at 77 k-points) on 16 vCPUs (AMD EPYC), summing to 58 s.", "PBEsol+U single point with band energies (8 atoms, 128 k-points, bands at 21 k-points, spin-polarised): 29 s on 4 vCPUs (AMD EPYC).", "PBEsol+U DFPT permittivity and Born charges with their ground state (8 atoms, 60 k-points, further k-points of its own for the field's response, spin-polarised): 47 s on 16 vCPUs (AMD EPYC).", "phonopy, phonon spectrum and thermal properties from given force constants (8 atoms): 2 s on 4 vCPUs (AMD EPYC).", "phonopy, phonon density of states from given force constants (8 atoms): 2 s on 4 vCPUs (AMD EPYC).", "phonopy, phonon dispersion from given force constants (8 atoms): 2 s on 4 vCPUs (AMD EPYC).", "Together these used 6.7 vCPU-hours."]}}